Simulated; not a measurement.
{"formula": "Ca2Pt3AgSi4", "space_group": "P-4m2", "property": "orbital make-up of the electronic states", "method": {"name": "r²SCAN, with Löwdin's projections of the states", "program": "our DFT code", "known_error": "In our tests on 61 crystals, our DFT code and VASP agreed within 0.05 eV on a centre and 1 point on a share nine times in ten, but another choice of orbitals often changes a share by 10 to 60% of itself, and typically moves a centre by 0.1 eV, or by 0.3 for an early metal's d and 0.7 for a metal's p."}, "notes": ["Our DFT code projects the states on free atoms' orbitals, made orthogonal by Löwdin's method, and our own script averages over energy, so counts and shares are approximate.", "A shell's centre is the mean energy of the middle 80% of its filled states, over all its element's atoms, and its marks are the means around their 10% and 90% points. Its count includes its share of the bonds, so a formally empty shell has one too.", "Energies are from the Fermi level, and states are counted down to −12 eV, or −17 for Si 3p. A shell may have gaps between its marks, so its centre is a mean and needn't be a level. Weight in a distant band can pull a mark far out, and the centre too.", "Densities of states are of both spins, and are converged to about 5%, except beside narrow peaks and in dips. Those at the Fermi level are averaged over about 0.1 eV, so beside a steep edge they take in its tail.", "The rest of the states lies in shells that aren't named, such as most elements' outer s, or in no orbital, as between the atoms. Most metals' empty p shells aren't projected on, so their neighbours' counts and shares take in part of that weight.", "The empty d shell of Ca is projected on for the shares, and not for the counts.", "The d shell of Ca is wide enough to take in part of the neighbours' states, so its weight at the Fermi level can be too high.", "These states are calculated without spin–orbit coupling, which would split Pt 5d."], "values": {"filled_shells": {"Pt 5d": {"electrons_per_atom": 9.0, "centre_eV": -4.35, "lower_mark_eV": -6.4, "upper_mark_eV": -2.2}, "Ag 4d": {"electrons_per_atom": 9.7, "centre_eV": -5.86, "lower_mark_eV": -6.9, "upper_mark_eV": -4.0}, "Si 3p": {"electrons_per_atom": 3.1, "centre_eV": -3.77, "lower_mark_eV": -7.1, "upper_mark_eV": -0.6}}, "states_at_the_fermi_level_per_eV_per_atom": 0.38, "mean_states_per_eV_per_atom_in_ranges_from_the_fermi_level": {"−1.5 to 0 eV": 0.45, "−0.3 to 0 eV": 0.38, "0 to 0.3 eV": 0.37, "0 to 1.5 eV": 0.32}, "shares_at_the_fermi_level_percent": {"Si 3p": 46, "Pt 5d": 20, "Ca 3d": 18, "Ag 4d": 3, "the rest": 13}, "states_at_the_fermi_level_per_eV_per_atom_of_its_element": {"Ca 3d": 0.35, "Pt 5d": 0.26, "Ag 4d": 0.1, "Si 3p": 0.44}}, "structure": {"cell": {"a": 4.222, "c": 9.956}, "sites": [["Ca", "2g", 0, 0.5, 0.2549], ["Pt", "1a", 0, 0, 0], ["Pt", "2g", 0, 0.5, 0.6222], ["Ag", "1b", 0.5, 0.5, 0], ["Si", "1c", 0.5, 0.5, 0.5], ["Si", "1d", 0, 0, 0.5], ["Si", "2g", 0, 0.5, 0.8623]], "relaxed_in": "r²SCAN", "starting_structure": "a calculated one from the Alexandria database"}, "ground_state": {"method": "r²SCAN", "program": "our DFT code", "energy_above_hull_meV_per_atom": 25, "magnetic_order": "none"}, "notes_on_the_results": {"notes": ["Within 1.5 eV of the Fermi level the density of states, per eV and atom and averaged over about 0.1 eV, is highest (0.54) at −0.45 eV. Within 1.5 eV of the Fermi level it is lowest (0.23) at the upper end of that range."]}, "run_times": {"this_property": ["Our DFT code, r²SCAN single point with density of states, 2 runs (10 atoms, 324 k-points, 1,792-point k-mesh for the density of states): 24 to 29 s each on 16 vCPUs (AMD EPYC).", "Of these, the runs added for the analysis of the shells (methods run: r²SCAN) used 6.4 vCPU-minutes.", "Of these, the runs added for the analysis of the Fermi level (methods run: r²SCAN) used 7.7 vCPU-minutes.", "A calculation may also rest on runs that weren't added for it."]}}